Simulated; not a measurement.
{"formula": "ZrPd2", "space_group": "I4/mmm", "property": "plasma frequency and Fermi velocity", "method": {"name": "r²SCAN", "program": "The DFT code and BoltzTraP2 26.3.1", "known_error": "In our tests on 28 metals, its plasma frequencies missed the measured ones by 13% in the median and were mostly too high, most of all in the magnets Fe and FeSn, at 1.7 and 2.6 times the measured."}, "notes": ["BoltzTraP2 interpolated the bands from 851 irreducible k-points. The sums over the Fermi surface are at 300 K, without spin–orbit coupling. The plasma frequency is Drude's, unscreened. All electrons are taken to have one mean free path λ, which isn't calculated. Correlations that make electrons heavier are left out."], "structure": {"cell": {"a": 3.443, "c": 8.688}, "sites": [["Zr", "2a", 0, 0, 0], ["Pd", "4e", 0, 0, 0.3376]], "relaxed_in": "r²SCAN", "starting_structure": "a calculated one from the Materials Project"}, "values": {"plasma_frequency_eV": 4.49, "rms_fermi_velocity_1e5_m_per_s": 4.82, "resistivity_times_mean_free_path_1e-16_ohm_m2": 12.8, "lowest_plasma_frequency_eV": 3.54, "highest_plasma_frequency_eV": 4.89, "resistivity_times_mean_free_path_along_best_axis_1e-16_ohm_m2": 10.6, "resistivity_times_mean_free_path_along_worst_axis_1e-16_ohm_m2": 21.8}, "ground_state": {"method": "r²SCAN", "program": "dft", "energy_above_hull_meV_per_atom": 12, "magnetic_order": "none"}, "notes_on_the_results": {"notes": ["The plasma frequency is 4.89 eV in the ab plane and 3.54 along c, with a root mean square of 4.49.", "The resistivity times λ is 10.6 × 10⁻¹⁶ Ω m² in the ab plane and 21.8 along c, with a harmonic mean of 12.8."]}, "run_times": {"this_property": ["r²SCAN single point with band energies, 5 runs (3 atoms, 864 k-points): from 5 s (bands at 338 k-points) to 10 s (bands at 851 k-points) on 4 vCPUs (AMD EPYC), summing to 33 s.", "BoltzTraP2, band interpolation and Boltzmann transport, 3 runs (3 atoms, 2 bands): from 6 s (153 irreducible k-points) to 11 s (851 irreducible k-points) on 4 vCPUs (Intel Xeon), summing to 26 s.", "Together these used 3.9 vCPU-minutes."]}}